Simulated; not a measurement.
{"formula": "KCuTiTeSe2", "space_group": "Cmcm", "property": "band gap", "method": {"name": "HSE06, without phonons or spin–orbit coupling", "program": "dft", "known_error": "In our tests HSE06 left no gap in two magnets that are measured to have one of about 1 eV or more."}, "notes": ["The calculation keeps the crystal's symmetry, so it could miss a gap that needs orbitals or charges to order, or atoms to pair."], "caution": "The crystal's structure or ground state is in some doubt; see the notes after the results.", "values": {"band_gap_eV": 0.0, "sizes_of_the_largest_moments_within_atomic_spheres_μB": {"Ti": 0.19}}, "structure": {"cell": {"a": 3.767, "b": 15.276, "c": 10.274}, "sites": [["K", "4c", 0, 0.2285, 0.25], ["Cu", "4c", 0, 0.5314, 0.25], ["Ti", "4a", 0, 0, 0], ["Te", "4c", 0, 0.9192, 0.25], ["Se", "8f", 0, 0.3881, 0.5537]], "relaxed_in": "r²SCAN+rVV10", "starting_structure": "a calculated one from the Open Quantum Materials Database"}, "ground_state": {"method": "r²SCAN+rVV10", "program": "dft", "energy_above_hull_meV_per_atom": 39, "band_gap_eV": 0.0, "band_gap_with_spin_orbit_eV": 0.0, "magnetic_order": "antiferromagnetic", "kind_of_order_is_decided_in_this_method": false}, "notes_on_the_results": {"notes": ["The valence and conduction bands overlap, by at least 0.45 eV.", "The remaining notes are on the crystal's structure and ground state.", "The magnetic order is undecided, since the lowest states are too close to rank with confidence. DFT often gives a metal weak moments that the real one lacks, so this one's may not be real."]}, "run_times": {"this_property": ["HSE06 single point with band energies (12 atoms, 81 k-points, bands at 6 k-points, spin-polarised): 2.8 min on 16 vCPUs (Intel Xeon).", "HSE06 single point with band energies (12 atoms, 81 k-points, bands at 6 k-points, spin-polarised): 3.3 min on 32 vCPUs (Intel Xeon).", "PBEsol+U single point, 6 runs (12 atoms, 10 k-points, spin-polarised): 8 to 16 s each on 4 vCPUs (Intel Xeon), summing to 81 s.", "PBEsol+U search for the lowest filling of the orbitals (12 atoms, 10 k-points, spin-polarised, light settings): 4.7 min on 4 vCPUs (Intel Xeon).", "Together these used 2.9 vCPU-hours."]}}